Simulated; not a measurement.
{"reaction": "InMe2(OiPr) → InMe(OiPr) + Me", "what": "Loss of Me from isopropoxodimethylindium as a radical, in the gas", "ligands": {"Me": "methyl", "OiPr": "isopropoxo"}, "about": "Each species is calculated as one uncharged molecule in vacuum, in its lowest form found, whatever its form in a real solid, liquid or vapour. Molecules are chosen to fill series, and some have never been made.", "series": ["Loss of Me from MMe2(OiPr) as a radical, in the gas", "Loss of X from In(OiPr)X2 as a radical, in the gas", "Loss of Me from InMe2Z as a radical, in the gas"], "method": {"program": "The DFT code, in Gaussian basis sets, with all electrons and scalar relativity (X2C).", "structures": "Shapes, conformers and spins were searched with the learned potential OrbMol-v2. The lowest few of each spin were then relaxed in PBE0-D3(BJ), which also gave the harmonic vibrations. That used x2c-TZVPPall on C and H, and the energies' basis on other atoms.", "energies": "Single points on those structures, each with a search for lower electronic states, in x2c-TZVPPall (quadruple zeta from K on) with added diffuse functions, and with no counterpoise correction. Open shells are unrestricted, and so is a singlet where that lowers it. Each species has the spin that is lowest in ωB97M-V, which is the main method. ωB97M(2) is a double hybrid.", "CCSD(T)": "On restricted Hartree–Fock orbitals, in x2c-TZVPPall, plus MP2's change on going to x2c-QZVPPall with added diffuse functions. Hf to Hg instead have cc-pwCVTZ-PP and cc-pwCVQZ-PP, with core potentials. The valence is correlated, with any shells just under it, and the rest is frozen. It isn't extrapolated to a complete basis.", "thermal_terms": "An ideal gas at 1 bar, of rigid rotors with PBE0-D3(BJ)'s unscaled harmonic vibrations. The entropy of modes under about 100 cm⁻¹ is damped by Grimme's formula. Only one conformer counts, so entropies and free energies of floppy molecules are rough. All the methods share these terms, and the spin–orbit shift.", "charges_and_bond_orders": "Intrinsic charges and spin populations come from the DFT code's own form of intrinsic atomic orbitals, and bond orders are Wiberg–Mayer indices in similar orbitals.", "spin_orbit_coupling": "Its shift is that of self-consistent two-component PBE0, in a triple-zeta basis with spin–orbit core potentials on heavy atoms. A light degenerate radical has its first-order lowering instead, and a free F, Cl or Br atom has its hydride's shift plus that lowering (an atom's from the DFT code's built-in PBE atom)."}, "check_against_measurements": "This reaction counts as unchecked, as the check had too few cases like it. On 36 measured main-group bond enthalpies (nearly all to H, halogens or alkyls, and none of them to Ga or In), ωB97M-V is off by a mean of 10 kJ/mol (3.1%), and passes the marks that were set beforehand.", "check_of_the_search": "Of 139 random reactions that were searched again, with 2.5 times the effort and other random starts, 0 of 263 species and 2 of 32 saddles came out over 4 kJ/mol lower. The largest fall in a barrier was 41 kJ/mol (13%). The reaction enthalpies moved by a mean of 0.1 kJ/mol (0.04%). That leaves out 1 whose repeat hadn't ended.", "products_less_reactants": {"enthalpy_at_298_K_kJ_per_mol": {"ωB97M-V": 263.9, "PBE0-D3(BJ)": 248.6, "r²SCAN-D4": 229.4, "ωB97M(2)": 264.1, "CCSD(T)": 259.7}, "agreement": "The 5 values agree on its sign. They span 35 kJ/mol, or 13% of ωB97M-V's.", "its_parts_kJ_per_mol": {"ωB97M-V electronic energy": 277.6, "spin–orbit shift": 0.1, "PBE0-D3(BJ) zero-point energy": -17.4, "heating to 298 K": 3.6}, "PBE0-D3(BJ)_entropy_at_298_K_J_per_mol_K": 144, "ωB97M-V_Gibbs_energy_at_1_bar_kJ_per_mol": {"298 K": 221, "500 K": 190, "700 K": 159}, "D3(BJ)_dispersion's_part_of_PBE0's_value_kJ_per_mol": 5.1}, "the_broken_bond_in_PBE0-D3(BJ)": {"ligand": "Me", "distances_Å": {"In–C": 2.145}, "bond_order": 0.85, "relaxed_force_constant_N_per_m": 192, "ligand's_intrinsic_charge_e": -0.3, "ligand's_Bader_charge_e": -0.36, "electronic_energy_to_part_the_unrelaxed_fragments_kJ_per_mol": 299, "their_relaxation_afterwards_kJ_per_mol": {"the rest": -6, "the ligand": -32}}, "ceilings_on_the_rate": {"method": "A rough ceiling, as no path was searched: the equilibrium constant, times the rate at which the two products would rejoin if every collision of hard spheres 5 Å across did so, and at most kT/h. A barrier to rejoining, a change of spin or the need to line up makes the real rate lower, perhaps by powers of ten. It's the forward rate alone, in the high-pressure limit, so a small molecule at a reactor's pressure can be far slower, and a surface far faster. The rates aren't checked against measurements, and an error of 10 kJ/mol changes one 8-fold at 300 °C. The methods share their entropies, whose error can be tenfold too, and isn't in the spread.", "200 °C": {"log10_of_the_rate_per_s": {"ωB97M-V": -11.4, "PBE0-D3(BJ)": -9.7, "r²SCAN-D4": -7.6, "ωB97M(2)": -11.5, "CCSD(T)": -11.0}, "spread_across_methods_in_powers_of_ten": 3.8, "in_ωB97M-V": {"set_by": "the products' parting", "ΔH_kJ_per_mol": 264, "log10_of_the_prefactor_of_exp(−ΔH/RT)_per_s": 17.7}}, "300 °C": {"log10_of_the_rate_per_s": {"ωB97M-V": -6.3, "PBE0-D3(BJ)": -4.9, "r²SCAN-D4": -3.2, "ωB97M(2)": -6.4, "CCSD(T)": -6.0}, "spread_across_methods_in_powers_of_ten": 3.2, "in_ωB97M-V": {"set_by": "the products' parting", "ΔH_kJ_per_mol": 263, "log10_of_the_prefactor_of_exp(−ΔH/RT)_per_s": 17.6}}, "400 °C": {"log10_of_the_rate_per_s": {"ωB97M-V": -2.8, "PBE0-D3(BJ)": -1.6, "r²SCAN-D4": -0.1, "ωB97M(2)": -2.8, "CCSD(T)": -2.4}, "spread_across_methods_in_powers_of_ten": 2.7, "in_ωB97M-V": {"set_by": "the products' parting", "ΔH_kJ_per_mol": 262, "log10_of_the_prefactor_of_exp(−ΔH/RT)_per_s": 17.6}}}, "species": [{"species": "InMe2(OiPr)", "name": "isopropoxodimethylindium", "formula": "C5H13InO", "spin": "singlet", "starts_relaxed": {"by the learned potential": 32, "by DFT, until clearly higher": 2}, "in_PBE0-D3(BJ)": {"bonds_to_the_centre": [{"ligand": "Me", "count": 2, "distances_Å": {"In–C": 2.145}, "bond_order": 0.85, "relaxed_force_constant_N_per_m": 192, "ligand's_intrinsic_charge_e": -0.3}, {"ligand": "OiPr", "count": 1, "distances_Å": {"In–O": 2.009}, "bond_order": 0.75, "relaxed_force_constant_N_per_m": 260, "ligand's_intrinsic_charge_e": -0.51}], "angles_degrees": {"C–In–C": [139], "C–In–O": [108, 113]}, "centre's_charge_e": {"intrinsic": 1.1, "Bader": 1.39}, "dipole_moment_D": 2.29, "highest_filled_level_eV": -6.96, "orbital_gap_eV": 6.15, "zero_point_energy_kJ_per_mol": 441.5, "entropy_at_298_K_J_per_mol_K": 463, "strongest_harmonic_infrared_bands_[cm⁻¹,km/mol]": [[744, 83], [1012, 87], [1167, 103], [1191, 66], [2926, 60]], "atoms_Å": "In 0.000 0.000 0.000; C -1.378 1.549 0.552; H -1.833 1.351 1.521; H -0.859 2.506 0.583; H -2.169 1.611 -0.197; C 0.320 -2.076 0.388; H 1.169 -2.411 -0.205; H -0.562 -2.659 0.123; H 0.532 -2.240 1.445; C 0.541 2.106 -2.914; C 1.507 1.947 -1.750; C 2.935 2.238 -2.174; O 1.452 0.646 -1.230; H 0.782 1.382 -3.695; H -0.488 1.929 -2.589; H 0.590 3.111 -3.341; H 1.228 2.687 -0.980; H 3.240 1.535 -2.952; H 3.612 2.119 -1.327; H 3.036 3.254 -2.562"}}, {"species": "InMe(OiPr)", "name": "isopropoxo(methyl)indium", "formula": "C4H10InO", "spin": "doublet", "⟨S²⟩_in_ωB97M-V": 0.757, "starts_relaxed": {"by the learned potential": 32, "by DFT, until clearly higher": 2}, "in_PBE0-D3(BJ)": {"bonds_to_the_centre": [{"ligand": "Me", "count": 1, "distances_Å": {"In–C": 2.204}, "bond_order": 0.88, "relaxed_force_constant_N_per_m": 135, "ligand's_intrinsic_charge_e": -0.25}, {"ligand": "OiPr", "count": 1, "distances_Å": {"In–O": 2.019}, "bond_order": 0.82, "relaxed_force_constant_N_per_m": 234, "ligand's_intrinsic_charge_e": -0.45}], "angles_degrees": {"C–In–O": [108]}, "centre's_charge_e": {"intrinsic": 0.7, "Bader": 0.94}, "centre's_intrinsic_spin_population": 0.61, "dipole_moment_D": 1.27, "highest_filled_level_eV": -5.45, "orbital_gap_eV": 2.68, "zero_point_energy_kJ_per_mol": 345.9, "entropy_at_298_K_J_per_mol_K": 413, "strongest_harmonic_infrared_bands_[cm⁻¹,km/mol]": [[464, 57], [1008, 67], [1196, 137], [3105, 90], [3128, 49]], "atoms_Å": "In 0.000 0.000 0.000; C 0.722 2.037 -0.435; H 0.895 2.135 -1.505; H 1.649 2.154 0.125; H -0.026 2.757 -0.110; C -0.007 -2.330 2.720; C 1.239 -2.130 1.872; C 1.368 -3.212 0.812; O 1.280 -0.851 1.310; H 0.008 -3.294 3.234; H -0.900 -2.300 2.086; H -0.088 -1.539 3.467; H 2.113 -2.204 2.536; H 0.495 -3.194 0.150; H 1.432 -4.207 1.258; H 2.261 -3.044 0.207"}}, {"species": "Me", "name": "methyl radical", "formula": "CH3", "smiles": "[CH3]", "spin": "doublet", "⟨S²⟩_in_ωB97M-V": 0.753}], "run_times": ["search over shapes, conformers and spins, with the learned potential OrbMol-v2, 3 runs (4 to 20 atoms): 14 to 149 s each on 4 vCPUs (AMD EPYC).", "PBE0-D3(BJ) relaxations and vibrations, in the DFT code, 2 runs (16 to 20 atoms): 253 to 286 s each on 8 vCPUs (AMD EPYC).", "single points in four functionals, with PBE0's charges and bond orders, in the DFT code, 2 runs (16 to 20 atoms): 97 to 138 s each on 8 vCPUs (AMD EPYC).", "PBE0-D3(BJ) relaxations and vibrations, in the DFT code (4 atoms): 14 s on 4 vCPUs (Intel Xeon).", "single points in four functionals, with PBE0's charges and bond orders, in the DFT code (4 atoms): 15 s on 4 vCPUs (AMD EPYC).", "PBE0 single points without and with spin–orbit coupling, in the DFT code (20 atoms): 12 s on 8 vCPUs (AMD EPYC).", "CCSD(T) in a triple-zeta basis, and MP2 in a quadruple-zeta one, in the DFT code, 2 runs (16 to 20 atoms): 417 to 740 s each on 16 vCPUs (AMD EPYC).", "PBE0 single points without and with spin–orbit coupling, in the DFT code, 2 runs (4 to 16 atoms): 3 to 119 s each on 4 vCPUs (AMD EPYC).", "CCSD(T) in a triple-zeta basis, and MP2 in a quadruple-zeta one, in the DFT code (4 atoms): 4 s on 4 vCPUs (AMD EPYC).", "PBE0-D3(BJ) single points of the two unrelaxed fragments, in the DFT code (16 atoms): 10 s on 4 vCPUs (AMD EPYC)."]}